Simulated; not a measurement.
{"formula": "HgCd2O3", "space_group": "R-3m", "property": "self-trapping of a carrier as a small polaron", "of": {"carrier": "hole"}, "method": {"name": "r²SCAN supercell at one k-point, searched from several distortions in PBEsol, with the carrier's self-interaction avoided by taking its energy from an orbital of the distorted, neutral cell and its forces from a run with a twentieth of it", "program": "VASP 6.6.1, with our DFT code for the permittivities", "known_error": "In 34 cases in oxides and halides, of which only three were free holes, it agreed with measurement on whether a carrier traps itself."}, "notes": ["The values leave out spin–orbit coupling.", "The remaining notes are on the crystal's structure and ground state.", "The gap of an oxide of Zn, Cd, In or tetravalent Sn in r²SCAN is often half the real one."], "caution": "Some of these results are doubtful; see the notes after them.", "values": {"trapping_energy_eV": 0.0}, "structure": {"cell": {"a": 3.42, "c": 26.827}, "sites": [["Hg", "3a", 0, 0, 0], ["Cd", "6c", 0, 0, 0.2161], ["O", "3b", 0, 0, 0.5], ["O", "6c", 0, 0, 0.0736]], "relaxed_in": "r²SCAN", "starting_structure": "a calculated one from the Alexandria database"}, "ground_state": {"method": "r²SCAN", "program": "our DFT code", "energy_above_hull_meV_per_atom": 7, "magnetic_order": "none"}, "notes_on_the_results": {"notes": ["The supercell has 54 atoms, and its images lie 10.3 Å apart. In that cell, at one mean-value k-point, away from Γ, VASP relaxed two starting distortions with PBEsol, in which none bound the hole, and then the likeliest of them with r²SCAN. In r²SCAN, at that k-point, the undistorted cell's highest filled orbital is 78% on O and 20% on Cd, counting only what lies within spheres about the atoms.", "No self-trapped hole was found. From the likeliest starting structure it spread too far to count as localised in both functionals, even when the forces that it exerts on the atoms were artificially increased. So the trapping energy is given as 0. A large polaron, wider than the cell, isn't ruled out.", "A starting distortion around a single atom was calculated for O, and for no other element. The valence-band top is mixed with Cd's 4d levels, which r²SCAN puts too high. That favours a free hole, so a hole that would trap itself may have been missed."]}, "run_times": {"this_property": ["Our DFT code, r²SCAN single point (6 atoms, 98 k-points): 15 s on 4 vCPUs (Intel Xeon).", "Our DFT code, r²SCAN DFPT Γ-point phonons, permittivity and Born charges with their ground state (6 atoms, 512 k-points, 1,352-point k-mesh for the density and further k-points of its own for the field's response): 15 min on 4 vCPUs (Intel Xeon Platinum 8488C).", "pydefect, finite-size charge corrections, 3 runs: 2 s each on 4 vCPUs (Intel Xeon), summing to 6 s."]}}